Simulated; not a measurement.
{"formula": "Ag5Ga", "space_group": "C2/m", "property": "electric field gradients and quadrupole couplings", "method": {"name": "r²SCAN", "program": "dft", "known_error": "In our tests on 74 crystals, 83 quadrupole couplings of various elements lay typically 10% from the measured ones, and within 25% four times in five, though small ones can be far off."}, "caution": "Some of these results are doubtful; see the notes after them.", "values": {"sites": null}, "structure": {"cell": {"a": 5.015, "b": 8.666, "c": 5.005, "beta": 109.77}, "sites": [["Ag", "2a", 0, 0, 0], ["Ag", "4g", 0, 0.3361, 0], ["Ag", "4h", 0, 0.167, 0.5], ["Ga", "2d", 0, 0.5, 0.5]], "relaxed_in": "r²SCAN", "starting_structure": "a calculated one from the Alexandria database"}, "ground_state": {"method": "r²SCAN", "program": "dft", "energy_above_hull_meV_per_atom": 15, "magnetic_order": "none"}, "notes_on_the_results": {"notes": ["The gradients are for atoms at rest. Vzz is the tensor's principal value of largest size, in 10²¹ V/m², and η its asymmetry. C_Q is the size of eQVzz/h, for ⁶⁹Ga, which has spin 3/2 and Q = +171 mb (Stone, IAEA, INDC(NDS)-0833, 2021). A site's number counts its element's sites in the structure's order. None is given as a value, since a gradient at Ga didn't settle.", "The gradient at Ga didn't settle, since its Vzz of about −0.31 changes by 0.11 on a coarser mesh of k-points.", "Vzz at other sites: Ag1 +1.13 (with η = 0.82, so of unsure sign), Ag2 +0.77, Ag3 −0.84.", "At another element's site that isn't called unsure, a coarser mesh of k-points may change the gradient by up to a quarter, or by 0.04 × 10²¹ V/m² where it is small."]}, "run_times": {"this_property": ["r²SCAN single point with electric field gradients, 2 runs (6 atoms): 19 s (13×13×13 k-mesh) and 29 s (16×16×16 k-mesh) on 16 vCPUs (AMD EPYC)."]}}